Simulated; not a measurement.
{"formula": "CePtGa", "space_group": "Pnma", "property": "magnetic moments under pressure", "method": {"name": "r²SCAN, from cells of slightly less and more volume with the shape and atoms relaxed, at 0 K", "program": "dft", "known_error": "In our tests of r²SCAN on three strongly magnetic metals, the net moment's fall with pressure was within 12% of the measured one in two of them, but three times too small in YFe₂, and in 29 crystals whose d ln m/d ln V was 1 or more, another meta-GGA found no magnetic order in half, and typically differed by a factor of two in the rest."}, "notes": ["The values leave out spin–orbit coupling.", "The remaining notes are on the crystal's structure and ground state.", "r²SCAN leaves the 4f electron of trivalent Ce at the Fermi level, which can make an insulator a metal. A partly filled 4f shell has several states in r²SCAN, and a calculation can end in one that is up to 0.1 eV per atom above the lowest.", "r²SCAN can give a metal moments that are too large, or that the real one lacks, and can choose the wrong order."], "caution": "The crystal's structure or ground state is in some doubt; see the notes after the results.", "values": {"log_moment_slope_with_log_volume": 0.81, "hydrostatic_bulk_modulus_GPa": 99.3}, "structure": {"cell": {"a": 7.143, "b": 4.497, "c": 7.752}, "sites": [["Ce", "4c", 0.0195, 0.25, 0.2], ["Pt", "4c", 0.2812, 0.25, 0.9045], ["Ga", "4c", 0.1692, 0.25, 0.5771]], "relaxed_in": "r²SCAN", "starting_structure": "a calculated one from the Materials Project"}, "ground_state": {"method": "r²SCAN", "program": "dft", "energy_above_hull_meV_per_atom": 0, "magnetic_order": "ferromagnetic", "kind_of_order_is_decided_in_this_method": false}, "notes_on_the_results": {"notes": ["With 2% less and more volume (steps of 0.02 in ln V), and the shape and atoms relaxed, in the same magnetic order, the pressure changes by +2.08 and −1.89 GPa, which is a bulk modulus of 99.3 GPa. Each 1% of volume changes a by 0.51%, b by 0.27% and c by 0.23%.", "The integral of the spin density's size, which is 0.37 μB per atom, changes by −1.71% when squeezed and by +1.51% when stretched, so d ln m/d ln V is 0.81. The net moment changes by −0.017 and +0.015 μB per formula unit.", "The remaining notes are on the crystal's structure and ground state.", "Learned potentials relaxed some other structures of this formula and put them higher, and DFT didn't calculate them, so one may still be lower.", "The magnetic order is undecided, since the lowest states are too close to rank with confidence."]}, "run_times": {"this_property": ["r²SCAN relaxation in a fixed cell, 6 runs (12 atoms, 360 k-points, spin-polarised): from 2.7 min (1 step) to 5.7 min (4 steps) on 16 vCPUs (AMD EPYC), summing to 26 min."]}}